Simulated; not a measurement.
{"formula": "CuCrGeS4", "space_group": "Imma", "property": "electronic permittivity and Born charges", "method": {"name": "HSE06 perturbation theory, with the ions held, on the structure from r²SCAN, in its magnetic order", "program": "dft", "known_error": "In our tests of HSE06 on 15 magnetic insulators, beside four in which it gave no value or didn't finish, the electronic permittivity was typically 6% from the measured one, and no crystal's mean error was much over 10%, except in two compounds of Eu, whose values were 20 and 51% too high."}, "notes": ["The indices and the reflectance, at normal incidence, hold well below the gap and above the vibrations, and the polarisability is by Clausius and Mossotti's relation. A single permittivity is a mean over directions, and the single index and the reflectance follow from the mean electronic permittivity. The principal indices are listed lowest first, and the birefringence is their spread.", "Tensors have x along a and y in the plane of a and b, and a Born tensor is that of the atom at its site's listed position, with a row for each direction of the field. An element's sites are numbered in the structure's order.", "The structure's stability wasn't tested in HSE06.", "The remaining notes are on the crystal's structure and ground state.", "r²SCAN can choose the wrong magnetic order, or give one to a crystal that really has none."], "caution": "Some of these results are doubtful; see the notes after them.", "structure": {"cell": {"a": 7.017, "b": 7.063, "c": 9.866}, "sites": [["Cu", "4e", 0, 0.25, 0.6314], ["Cr", "4c", 0.25, 0.25, 0.25], ["Ge", "4a", 0, 0, 0], ["S", "8h", 0, 0.0179, 0.2426], ["S", "8i", 0.2396, 0.25, 0.0072]], "relaxed_in": "r²SCAN", "starting_structure": "a calculated one from the Alexandria database"}, "values": {"electronic_permittivity": 9.19, "refractive_index": 3.03, "principal_refractive_indices": [2.993, 3.047, 3.054], "birefringence": 0.061, "reflectance_below_the_gap": 0.254, "electronic_polarisability_Å3_per_formula_unit": 21.4, "electronic_permittivity_tensor": [[9.33, 0, 0], [0, 8.96, 0], [0, 0, 9.28]], "born_charges_e": [{"site": "Cu", "mean": 0.48, "tensor": [[0.43, 0, 0], [0, 0.57, 0], [0, 0, 0.45]]}, {"site": "Cr", "mean": 1.97, "tensor": [[2.72, 0, 0.64], [0, 1.45, 0], [0.7, 0, 1.75]]}, {"site": "Ge", "mean": 4.05, "tensor": [[3.3, 0, 0], [0, 5.08, 1.29], [0, 1.22, 3.78]]}, {"site": "S1", "mean": -1.46, "tensor": [[-1.69, 0, 0], [0, -1.4, -0.23], [0, -0.46, -1.29]]}, {"site": "S2", "mean": -1.79, "tensor": [[-1.53, 0, -0.32], [0, -2.15, 0], [-0.11, 0, -1.69]]}]}, "ground_state": {"method": "r²SCAN", "program": "dft", "energy_above_hull_meV_per_atom": 0, "magnetic_order": "antiferromagnetic"}, "notes_on_the_results": {"notes": ["Those differ slightly, which adds to the error of any difference between the runs, and can by itself fail a check.", "The field's first k-mesh was too coarse, so HSE06's response is from a finer one.", "Where the gap without exact exchange is narrow or closed, as it is here, HSE06's electronic permittivity can be far off.", "The remaining notes are on the crystal's structure and ground state.", "Without a U, the gap in r²SCAN of a compound with moments on an open d shell can be several times too narrow."]}, "run_times": {"this_property": ["HSE06 single point (28 atoms, 3×3×3 k-mesh, spin-polarised): 82 s on 16 vCPUs (AMD EPYC).", "HSE06 DFPT permittivity and Born charges with their ground state (28 atoms, 3×3×3 k-mesh, spin-polarised): 80 min on 32 vCPUs (AMD EPYC).", "PBEsol+U single point, 6 runs (28 atoms, 24 k-points, spin-polarised): 19 to 27 s each on 4 vCPUs (AMD EPYC), summing to 2.3 min.", "PBEsol+U single point (28 atoms, 90 k-points, spin-polarised): 15 s on 16 vCPUs (AMD EPYC).", "PBEsol+U search for the lowest filling of the orbitals (28 atoms, 4 k-points, spin-polarised, light settings): 12 s on 4 vCPUs (AMD EPYC).", "PBEsol+U single point with band energies, 2 runs (28 atoms, 90 k-points, spin-polarised): 15 s (bands at 4 k-points) and 48 s (bands at 72 k-points) on 16 vCPUs (AMD EPYC).", "HSE06 DFPT permittivity and Born charges with their ground state (28 atoms, 64 k-points, further k-points of its own for the field's response, spin-polarised): 85 min on 32 vCPUs (AMD EPYC).", "Together these used 89 vCPU-hours."]}}